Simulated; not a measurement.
{"formula": "La3Pd4Ag2", "space_group": "C2/m", "property": "electric field gradients and quadrupole couplings", "method": {"name": "r²SCAN", "program": "our DFT code", "known_error": "In our tests on 74 crystals, 83 quadrupole couplings of various elements lay typically 10% from the measured ones, and within 25% four times in five, though small ones can be far off."}, "notes": ["The gradients are for atoms at rest. Vzz is the tensor's principal value of largest size. A coupling is the size of eQVzz/h, for the isotope's tabulated quadrupole moment Q (Stone, IAEA, INDC(NDS)-0833, 2021). A site's number counts its element's sites in the structure's order."], "caution": "Some of these results are doubtful; see the notes after them.", "values": {"sites": {"La1": {"Vzz_1e21_V_per_m2": 2.01, "asymmetry": 0.27, "Vzz_axis": "at 77° to its shortest bond (to Pd)", "isotope": "139La", "quadrupole_coupling_size_MHz": 10.0, "highest_NQR_line_MHz": 2.13}, "La2": {"Vzz_1e21_V_per_m2": -5.52, "asymmetry": 0.74, "Vzz_axis": "along b", "isotope": "139La", "quadrupole_coupling_size_MHz": 27.5, "highest_NQR_line_MHz": 5.55}, "Pd1": {"Vzz_1e21_V_per_m2": -8.9, "asymmetry": 0.42, "isotope": "105Pd", "quadrupole_coupling_size_MHz": 142, "highest_NQR_line_MHz": 41.2}, "Pd2": {"Vzz_1e21_V_per_m2": 11.3, "asymmetry": 0.53, "isotope": "105Pd", "quadrupole_coupling_size_MHz": 181, "highest_NQR_line_MHz": 51.6}, "Ag": {"Vzz_1e21_V_per_m2": 3.44, "asymmetry": 0.72}}}, "structure": {"cell": {"a": 11.788, "b": 4.344, "c": 8.97, "beta": 115.9}, "sites": [["La", "2a", 0, 0, 0], ["La", "4i", 0.3627, 0, 0.3037], ["Pd", "4i", 0.0653, 0, 0.4065], ["Pd", "4i", 0.2926, 0, 0.9422], ["Ag", "4i", 0.3278, 0, 0.6591]], "relaxed_in": "r²SCAN", "starting_structure": "a calculated one from the Alexandria database"}, "ground_state": {"method": "r²SCAN", "program": "our DFT code", "energy_above_hull_meV_per_atom": 53, "magnetic_order": "none"}, "notes_on_the_results": {"notes": ["The gradient at Pd1 and Pd2 is what is left of large parts that cancel. In our repeats of gradients over 0.3 × 10²¹ V/m² that passed our other checks, our DFT code's and VASP's sizes differed by over a quarter at 3 of 36 sites of Pd and 12 of 55 of Pt.", "At Pd1, Pd2 and Ag, a coarser mesh of k-points may change the gradient by up to a quarter, or by 0.04 × 10²¹ V/m² where it is small."]}, "run_times": {"this_property": ["Our DFT code, r²SCAN single point with electric field gradients, 2 runs (9 atoms): 25 s (972 k-points) and 40 s (1,920 k-points) on 16 vCPUs (AMD EPYC)."]}}